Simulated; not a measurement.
{"material": "amorphous Hf₉₀La₅Ta₅ oxide", "nominal_atomic_percent": {"Hf": 30.0, "La": 1.67, "O": 66.67, "Ta": 1.67}, "how_its_cells_were_made": "The learned potential PET-MAD-S 1.6 cooled 6 melts of about 100 atoms (starting temperature 4200 to 4400 K) at 92 to 97 K/ps, with its pressure corrected to DFT's, to 45% of their starting temperature, and then to 300 K in a few ps. VASP, in r²SCAN+rVV10 without spin, then relaxed each glass's atoms and volume at 0 K. Springs kept the hot anions from pairing. So fast a quench leaves more disorder than a real glass has, and the composition may really crystallise or unmix.", "cells": 6, "density": {"method": "The volume that VASP's r²SCAN+rVV10 gave after the learned potential's quench.", "known_error": "It was 4% from the measured density (root mean square) in 45 oxide glasses and dense films.", "g_per_cm3": 9.07}, "thermal_conductivity": {"method": "Calculated by the harmonic theory of Allen and Feldman, in r²SCAN+rVV10 without spin, by our plane-wave PAW DFT code. That relaxed each cell's atoms again at its volume, to 0.003 eV/Å, and found its force constants by perturbation theory, at 500 eV and Γ. They were interpolated to 4×4×4 wavevectors, with the long-ranged forces of the Born charges. A mode's diffusivity sums its couplings to the others by the heat flux, and we gave that sum's delta function a Gaussian's standard deviation of 1.1 meV, which is four spacings of the lower half of the modes. The modes have Bose–Einstein statistics, and the structure is frozen at every temperature. Anharmonicity, the long free paths of sound waves, any electrons' heat and a film's interfaces are left out.", "known_error": "It usually reads low, and it failed its check on films. For about 55 bulk oxide glasses at room temperature, it gave a median 0.8 of the measured value, and 0.65 to 1.1 for eight in ten. About a quarter of those were measured as diffusivities, which we multiplied by our own heat capacities. For 19 oxide and nitride films the median was 0.8 too, but that range was 0.5 to 1.6, and it predicted the changes between one laboratory's films no better than assuming none. In–Zn and In–Ga–Zn oxides read 0.45 to 0.75, and no oxide of Hf or Zr could be checked. Other temperatures are nearly unchecked, and the cold values can be much lower still, as Si₃N₄'s was at 100 K.", "numerical_tests": "In tests on three to fourteen oxide cells each, other k-points, a higher cutoff or HSE06 moved the value at 300 K by under 2%. Twice the atoms moved Al₂O₃'s by 2%, and SiO₂'s by −1 ± 8%. VASP's force constants, with our own sum, agreed within 3% in two cells.", "cautions": ["Some of these results are doubtful; see the notes after them."], "at_300_k_w_per_m_k": 0.825, "its_standard_error_over_the_cells": 0.02, "by_cell_at_300_k_w_per_m_k": {"1": 0.775, "2": 0.788, "3": 0.861, "4": 0.825, "5": 0.797, "6": 0.905}, "thermal_diffusivity_at_300_k_mm2_per_s": 0.333, "by_temperature_w_per_m_k": {"100 K": 0.409, "150 K": 0.561, "200 K": 0.678, "250 K": 0.764, "300 K": 0.825, "400 K": 0.903, "500 K": 0.946, "600 K": 0.972}, "notes_on_the_results": {"cautions": ["In cell 6, some interpolated modes away from Γ are imaginary, and are left out."]}}, "minimum_thermal_conductivity": {"method": "Cahill and Pohl's formula, for comparison, with the speeds of sound from Voigt's averages of VASP's r²SCAN+rVV10 elastic constants. For those a learned potential proposed how the ions follow a strain.", "known_error": "For about 75 oxides and nitrides, the value at 300 K was a median 1.0 times the measured one, and 0.7 to 1.6 for eight in ten. Such cells' Young's moduli average about a fifth under the measured ones, so the speeds are probably a tenth low.", "longitudinal_and_transverse_speeds_km_per_s": [4.7, 2.45], "at_300_k_w_per_m_k": 0.89, "at_high_temperature_w_per_m_k": 0.98}, "thermodynamics": {"method": "Our harmonic sums over the same r²SCAN+rVV10 modes of our DFT code, at constant volume.", "known_error": "They weren't checked against measurements. They leave out anharmonicity, expansion, the glass transition and the configurational entropy.", "heat_capacity_j_per_g_k": {"100 K": 0.117, "150 K": 0.173, "200 K": 0.216, "250 K": 0.249, "300 K": 0.273, "400 K": 0.303, "500 K": 0.321, "600 K": 0.331}, "vibrational_entropy_at_300_k_j_per_k_and_mole_of_atoms": 20.7, "zero_point_energy_mev_per_atom": 67.0}, "vibrations": {"method": "Our sums over the same harmonic r²SCAN+rVV10 modes and Allen–Feldman diffusivities of our DFT code, with the cells pooled. A participation ratio is 1 where all atoms share a mode's energy equally.", "known_error": "They weren't checked against measurements. In four cells of various glasses, VASP's wavenumbers agreed within about 5 cm⁻¹ (root mean square). So small a cell describes the lowest band poorly, and overstates a localised mode's participation ratio.", "columns": ["per cent of the modes", "their mean diffusivity in mm²/s", "per cent of the conductivity at 300 K", "their mean participation ratio at Γ", "per cent of the infrared intensity at Γ, by the Born charges of every cell"], "by_wavenumber_per_cm": {"0 to 50": [2.0, 0.749, 6.0, 0.17, 0.1], "50 to 100": [8.7, 0.443, 15.1, 0.25, 0.7], "100 to 150": [10.4, 0.394, 15.7, 0.28, 1.6], "150 to 200": [9.3, 0.334, 11.5, 0.33, 3.1], "200 to 250": [8.3, 0.246, 7.3, 0.34, 6.2], "250 to 300": [6.5, 0.27, 6.0, 0.33, 11.1], "300 to 350": [6.4, 0.297, 6.2, 0.33, 14.6], "350 to 400": [6.5, 0.306, 6.1, 0.33, 15.0], "400 to 450": [6.9, 0.314, 6.1, 0.33, 13.3], "450 to 500": [6.8, 0.301, 5.3, 0.31, 10.3], "500 to 550": [6.5, 0.296, 4.6, 0.3, 8.5], "550 to 600": [5.7, 0.286, 3.6, 0.28, 5.3], "600 to 650": [4.2, 0.29, 2.4, 0.27, 3.5], "650 to 700": [3.2, 0.306, 1.7, 0.27, 2.0], "700 to 750": [3.6, 0.263, 1.5, 0.25, 2.1], "750 to 800": [2.8, 0.191, 0.8, 0.17, 1.2], "800 to 850": [1.7, 0.079, 0.2, 0.08, 0.9], "850 to 900": [0.3, 0.072, 0.0, 0.03, 0.3], "900 to 950": [0.1, 0.03, 0.0, 0.02, 0.1], "950 to 1000": [0.1, 0.04, 0.0, 0.02, 0.2]}}, "dielectric_response": {"method": "Perturbation theory in r²SCAN+rVV10 by our DFT code, on a shifted 2×2×2 mesh, with the ions' part from the harmonic modes at Γ. One soft mode can dominate that part in a cell, so these are medians over every cell.", "known_error": "These weren't themselves checked against measurements. In 356 oxide cells both constants were a median 2% above those of a method in VASP, whose static constant erred by about 25% against measured oxides. That one was 1.6 to 1.8 times too high for five of nine films with much La or Zr, and only 0.4 to 0.6 of the four highest measured constants, those of Nb₂O₅, SrTa₂O₆, LaLuO₃ and a bismuth borate.", "electronic_dielectric_constant": 4.31, "static_dielectric_constant": 19.4, "mean_born_charges_e": {"Hf": 4.98, "La": 4.4, "O": -2.5, "Ta": 5.84}}, "run_times": ["r²SCAN+rVV10 relaxation, perturbation theory with a field and Allen–Feldman sums in our DFT code, 6 runs (99 to 102 atoms): 849 to 989 s each on 16 vCPUs (AMD EPYC)."]}